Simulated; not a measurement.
{"formula": "BaAgO2", "space_group": "P4/mmm", "property": "optical response and colour of a metal", "method": {"name": "r²SCAN", "program": "dft", "known_error": "In our tests on 21 metals, its reflectance near 633 nm missed the measured one by 4 percentage points in the median, but by 19 to 28 in copper, TiN and AuAl₂, and in an earlier test by 38 in VN."}, "notes": ["The spectrum is that of independent particles, without local fields or spin–orbit coupling. The free electrons' damping isn't calculated, but taken as 0.1 eV. The transitions between bands are smeared by 0.1 eV, and their lifetimes, which would smooth peaks and dips, are left out.", "r²SCAN puts the filled d bands of Ag too high, so any transitions from them begin too low, in a true metal by some tenths of an eV.", "The lowest plasmon is taken as the first energy at which ε₁ rises through zero with an ε₂ under 2, or under 5 if that zero is sharp. The strongest peak of energy loss can lie far higher."], "caution": "The crystal's structure or ground state is in some doubt; see the notes after the results.", "values": {"unscreened_plasma_energy_of_free_electrons_eV": 4.29, "least_unscreened_plasma_energy_over_polarisations_eV": 0.41, "polarisation_of_plasmon_and_onset": "across c", "lowest_plasmon_eV": 2.37, "interband_onset_eV": 1.44, "width_of_clear_window_above_plasmon_eV": 0.0, "reflectance_percent": {"450 nm": 13, "550 nm": 23, "633 nm": 44, "650 nm": 46}, "permittivity_at_633_nm": {"ε1": 0.01, "ε2": 1.1}, "dip_in_reflectance": {"wavelength_nm": 480, "reflectance_percent": 9}, "interband_ε2": {"0.5 eV": 0.0, "0.75 eV": 0.03, "1 eV": 0.19, "1.25 eV": 0.58, "1.5 eV": 0.74, "2 eV": 0.8, "3 eV": 1.7, "5 eV": 1.9}, "colour_CIELAB": {"L*": 57, "a*": 19, "b*": 28, "C*": 33}, "sunlight_absorbed_by_an_opaque_piece_percent": 55, "daylight_through_a_10_nm_film_percent": 81, "width_of_hyperbolic_range_eV": 1.77, "absorption_of_a_small_sphere_in_water_um2_per_um3": {"400 to 700 nm": 26, "700 to 1350 nm": 15}, "mean_interband_ε2_from_800_to_2500_nm": 0.31}, "structure": {"cell": {"a": 4.272, "c": 3.67}, "sites": [["Ag", "1a", 0, 0, 0], ["Ba", "1d", 0.5, 0.5, 0.5], ["O", "2f", 0, 0.5, 0]], "relaxed_in": "r²SCAN", "starting_structure": "a calculated one from the Materials Project"}, "ground_state": {"method": "r²SCAN", "program": "dft", "energy_above_hull_meV_per_atom": 0, "magnetic_order": "none"}, "notes_on_the_results": {"notes": ["A reflectance is a flat surface's at normal incidence, and the colour is that of its mirror reflection in daylight. They and ε are means over polarisations. The film is free-standing, and the sunlight is AM1.5G. The sphere is far smaller than the wavelength, and a value for a range is a mean over photon energy. The dip is the lowest clear local minimum from 390 to 750 nm, and its place is only rough.", "The crystal is so anisotropic that the film is calculated from the whole tensor of ε, and not from its mean. The film's value is the daylight that passes through flat grains which are much wider than the wavelength, averaged over all their orientations, for unpolarised light that falls face on. A single crystal 10 nm thick would pass 73 to 90%, depending on its orientation. A film whose grains are far smaller than its thickness would pass 81%, by Bruggeman's effective medium. We haven't tested either model of the grains against a measured film, and grains of a size between them can give a value outside both.", "The free electrons' plasma energy is 4.29 eV (5.2 across c and 0.4 along c). The plasmon is given for light polarised across c, where the crystal conducts best. With the transitions between bands, the lowest plasmon lies at 2.37 eV, where that polarisation's ε₁ rises through zero and ε₂, with the free electrons' part, is 1.4. By axis, the lowest plasmons are: 2.37 eV across c and none under 8 eV (a zero at 0.17 eV is too damped) along c.", "Up to 8 eV, the mean ε₂ of the transitions between bands has a local peak of 2.4 at 4.3 eV. For light polarised across c, the ε₂ of the transitions between bands first reaches 1 at 1.44 eV. It is over 1 at the plasmon, so no clear window, in which it would stay under 1, opens there.", "At 633 nm, by axis, ε is −2.3 + 1.6i across c and 4.7 + 0.05i along c. Depending on the polarisation, it reflects 59% across c and 13% along c, a contrast of 45 points by the unrounded values.", "Between 0.5 and 5 eV, a small sphere of it in water absorbs with its most prominent peak at 1.83 eV, where its cross-section for each volume is 74 μm² per μm³ and ε is −3.3 + 1.7i for the polarisation that absorbs most. The sphere's plasmon needs ε₁ near −3.5 and a small ε₂.", "From 0.3 eV, the lowest energy that is looked at, to 2.07 eV the crystal is hyperbolic: ε₁ is negative for one polarisation and positive for another, and in both larger in size than ε₂. The loss matters least at 0.96 eV, where ε is −24 + 3.3i across c and 4.3 + 0.04i along c. Its upper end is set by the negative ε₁, and just beyond it ε is −1.4 + 1.5i across c.", "The remaining notes are on the crystal's structure and ground state.", "Learned potentials relaxed some other structures of this formula and put them higher, and DFT didn't calculate them, so one may still be lower.", "By the formula's charges, there are holes on its Ag or its anions, which r²SCAN may spread too far. So the real crystal may have moments or a gap, as most other salts with such holes do in our calculations."]}, "run_times": {"this_property": ["r²SCAN single point with independent-particle optics (4 atoms, 800 k-points, 26 empty bands, k·p interpolation between the k-points): 3.8 min on 4 vCPUs (AMD EPYC)."]}}